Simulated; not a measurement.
{"formula": "Tl3Bi2I9", "space_group": "P2_1/c", "property": "orbital make-up of the electronic states", "method": {"name": "r²SCAN+rVV10, with Löwdin's projections of the states", "program": "our DFT code", "known_error": "In our tests on 61 crystals, our DFT code and VASP agreed within 0.05 eV on a centre and 1 point on a share nine times in ten, but another choice of orbitals often changes a share by 10 to 60% of itself, and typically moves a centre by 0.1 eV, or by 0.3 for an early metal's d and 0.7 for a metal's p."}, "notes": ["Our DFT code projects the states on free atoms' orbitals, made orthogonal by Löwdin's method, and our own script averages over energy, so counts and shares are approximate.", "A shell's centre is the mean energy of the middle 80% of its filled states, over all its element's atoms, and its marks are the means around their 10% and 90% points. Its count includes its share of the bonds, so a formally empty shell has one too.", "Energies are from the valence-band top, and states are counted down to −17 eV. A shell may have gaps between its marks, so its centre is a mean and needn't be a level. Weight in a distant band can pull a mark far out, and the centre too.", "The shares of the highest filled and the lowest empty state are means over any states that are degenerate with them. Those within 0.3 eV can differ, since a flatter band nearby can outweigh that state.", "The rest of the states lies in shells that aren't named, such as most elements' outer s, or in no orbital, as between the atoms.", "These states are calculated without spin–orbit coupling, which would split Bi 6p, I 5p and Tl 6p.", "The remaining notes are on the crystal's structure and ground state.", "Without spin–orbit coupling, the gap in r²SCAN+rVV10 of a compound of Pb, Bi or Po can be far wider than the real one, as it is in PbTe and Bi₂Te₃.", "With spin–orbit coupling a gap in r²SCAN+rVV10 is usually too narrow, so it needn't be nearer the real one than the gap without."], "caution": "The crystal's structure or ground state is in some doubt; see the notes after the results.", "values": {"filled_shells": {"Tl 6s": {"electrons_per_atom": 2.0, "centre_eV": -3.83, "lower_mark_eV": -4.7, "upper_mark_eV": -0.4}, "Tl 6p": {"electrons_per_atom": 1.0, "centre_eV": null, "lower_mark_eV": null, "upper_mark_eV": -0.9}, "Bi 6s": {"electrons_per_atom": 2.0, "centre_eV": -10.23, "lower_mark_eV": -12.8, "upper_mark_eV": -4.4}, "Bi 6p": {"electrons_per_atom": 2.3, "centre_eV": null, "lower_mark_eV": null, "upper_mark_eV": -1.9}, "I 5p": {"electrons_per_atom": 5.2, "centre_eV": -1.38, "lower_mark_eV": -3.3, "upper_mark_eV": -0.4}}, "shares_within_0.3_eV_of_the_valence_band_top_percent": {"I 5p": 83, "Tl 6s": 13, "Bi 6s": 2, "Tl 6p": 1, "Bi 6p": 1, "the rest": 1}, "shares_within_0.3_eV_of_the_conduction_band_bottom_percent": {"Bi 6p": 56, "I 5p": 29, "Tl 6p": 6, "the rest": 9}, "shares_of_the_highest_filled_state_percent": {"I 5p": 83, "Tl 6s": 11, "Bi 6s": 4, "Tl 6p": 1, "the rest": 1}, "shares_of_the_lowest_empty_state_percent": {"Bi 6p": 60, "I 5p": 30, "Tl 6p": 2, "the rest": 8}}, "structure": {"cell": {"a": 14.367, "b": 7.67, "c": 24.528, "beta": 121.63}, "sites": [["Tl", "4e", 0.0151, 0.0458, 0.385], ["Tl", "4e", 0.3281, 0.5522, 0.7888], ["Tl", "4e", 0.3449, 0.0462, 0.0462], ["Bi", "4e", 0.174, 0.4969, 0.3422], ["Bi", "4e", 0.3259, 0.5187, 0.1571], ["I", "4e", 0.0663, 0.6637, 0.7531], ["I", "4e", 0.094, 0.6095, 0.4268], ["I", "4e", 0.1434, 0.1721, 0.547], ["I", "4e", 0.1929, 0.6615, 0.6231], ["I", "4e", 0.2275, 0.1367, 0.7386], ["I", "4e", 0.2713, 0.1663, 0.4132], ["I", "4e", 0.3891, 0.6726, 0.421], ["I", "4e", 0.4314, 0.6151, 0.0852], ["I", "4e", 0.4737, 0.1615, 0.2084]], "relaxed_in": "r²SCAN+rVV10", "starting_structure": "a calculated one from the Materials Project"}, "ground_state": {"method": "r²SCAN+rVV10", "program": "our DFT code", "energy_above_hull_meV_per_atom": 2, "magnetic_order": "none"}, "notes_on_the_results": {"notes": ["Part of Tl 6p lies far down, among the s bands, which pull its lower mark down to −12.1 eV, and can pull its centre too, which comes out at −3.46 eV, so neither is given as a value.", "Part of Bi 6p lies far down, among the s bands, which pull its lower mark down to −9.9 eV, and can pull its centre too, which comes out at −3.54 eV, so neither is given as a value.", "The remaining notes are on the crystal's structure and ground state.", "The ground state's band edges weren't searched for again with spin–orbit coupling, so its gap with that may be too wide."]}, "run_times": {"this_property": ["Our DFT code, r²SCAN+rVV10 single point with density of states (56 atoms, 36 k-points, 96-point k-mesh for the density of states): 12 min on 16 vCPUs (AMD EPYC)."]}}